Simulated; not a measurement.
{"formula": "AgCSO3F3", "space_group": "R-3", "property": "large polarons", "method": {"name": "r²SCAN+rVV10, by Fröhlich's model and Feynman's solution of it, from the band masses, the Born charges and the vibrations at Γ, with the response to a field in r²SCAN", "program": "dft", "known_error": "In our tests on six simple semiconductors and halides, the electrons' coupling lay within 20% of the value that follows from measurements in five (listed by Devreese, arXiv:cond-mat/0004497) and was half of it in CuCl (whose measured phonon we took from memory), and holes, edges of d or f bands and compounds of Pb, Bi or Po weren't tested."}, "notes": ["Masses are in electron masses, at the polar phonons' energy from each band edge, and α is the Fröhlich coupling. The model leaves out short-range forces, which can trap a carrier whatever its α.", "Here k is in the reciprocal vectors of the cell that is given.", "The remaining notes are on the crystal's structure and ground state.", "r²SCAN+rVV10 puts Cu's and Ag's filled d levels too high, so such a compound's gap is typically 0.8 to 1.5 eV too narrow, and can close."], "values": {"electron_frohlich_coupling": 5.05, "electron_polaron_binding_meV": 175, "electron_polaron_mass_m_e": null, "hole_frohlich_coupling": null, "hole_polaron_binding_meV": null, "hole_polaron_mass_m_e": null, "mean_longitudinal_polar_phonon_meV": 30}, "structure": {"cell": {"a": 5.147, "c": 32.538}, "sites": [["Ag", "6c", 0, 0, 0.1654], ["C", "6c", 0, 0, 0.3831], ["S", "6c", 0, 0, 0.4399], ["O", "18f", 0.0072, 0.2784, 0.451], ["F", "18f", 0.0277, 0.2562, 0.6304]], "relaxed_in": "r²SCAN+rVV10", "starting_structure": "a measured one from the Crystallography Open Database"}, "ground_state": {"method": "r²SCAN+rVV10", "program": "dft", "energy_above_hull_meV_per_atom": 127, "magnetic_order": "none"}, "notes_on_the_results": {"notes": ["ε∞ is 2.43 and ε₀ is 4.46, and 1/ε∞ − 1/ε₀, as a mean over directions, is 0.184. The longitudinal polar modes that screen most lie between 12 and 156 meV. One mean stands for them only roughly.", "Electrons, at Γ: the conductivity mass is 1.2, and α uses ⟨√m⟩² = 1.4. Summed over the polar modes, α is 5.05, and with a mean phonon of 32 meV the length √(ħ/2mω) is 9.1 Å. The polaron is bound by 175 meV, and its mass is 9.5. With the band's anisotropy, the coupling adds to the polaron's mass, to first order, as α = 6.86 would in a round band. By direction and band, the masses run from about 0.79 to 18 or more, so one mass stands for them only roughly. The polaron's mass counts as no value, since at so strong a coupling it rises steeply with any error in α, and the carrier may trap itself.", "Holes, at a point near k = (0.33, 0.34, 0.11): by our interpolation, one of their bands is flat, or curves the other way, in some direction, so no mass is given, and the model isn't applied.", "Each band within 0.12 eV of an edge is calculated out to 0.4 Å⁻¹ from it, and interpolated smoothly between the calculated directions. The conductivity mass is from the carriers' mean squared speed in those bands, by Boltzmann's weights. Their kT is set to two fifths of the phonons' energy, so that a parabolic band's current would be carried at that energy.", "For the coupling and the range of masses, a band is taken as a parabola in each direction, which understates α and the polaron's mass where it flattens further out. Where it doesn't reach the phonons' energy, the parabola is fitted where it comes nearest to that, and is rough. In the coupling, a split-off band counts by its Boltzmann factor at 300 K, or is left out if it's over 0.04 eV away and flat in some direction. A polaron's mass is the conductivity mass times the factor that Feynman's whole solution gives for the ellipsoid that best fits its band.", "The remaining notes are on the crystal's structure and ground state.", "Its volume ends 6% smaller than in the measured structure from which it began. The calculation leaves out thermal and zero-point expansion."]}, "run_times": {"this_property": ["r²SCAN+rVV10 finite-difference Γ-point phonons with their ground state (18 atoms, 49 k-points): 86 s on 16 vCPUs (AMD EPYC).", "r²SCAN DFPT permittivity and Born charges with their ground state (18 atoms, 49 k-points, further k-points of its own for the field's response): 13 s on 16 vCPUs (AMD EPYC).", "r²SCAN+rVV10 single point with band energies, 3 runs (18 atoms, 49 k-points): from 8 s (bands at 77 k-points) to 85 s (bands at 393 k-points) on 16 vCPUs, summing to 1.8 min.", "r²SCAN+rVV10 single point with band energies (18 atoms, 49 k-points, bands at 1 k-point): 8 s on 4 vCPUs (AMD EPYC).", "Together these used 56 vCPU-minutes."]}}